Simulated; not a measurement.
{"formula": "C3HF6KO4S2", "space_group": "C2/c", "property": "one free layer's structure and bands, and the energy to peel it off the crystal", "method": {"name": "r²SCAN+rVV10, with HSE06 for the gap that is marked so", "program": "dft", "known_error": "In our tests its exfoliation energies lay within the wide scatter of measurements for three crystals and 35% under the one measurement for a fourth, the gaps of 11 monolayers were on average a fifth narrower than tunnelling spectra give on a substrate (which itself narrows them), and the ionisation energies of three dichalcogenides were within 0.15 eV of the usual values on a substrate, so that with the narrow gaps their affinities came out 0.4 to 0.6 eV too large, while wide-gap BN's ionisation energy was 1.5 eV too small. Those tests were all without HSE06."}, "notes": ["X lies along the layer's a, and Y along its b.", "The layer's values leave out spin–orbit coupling.", "The shortest contact between the crystal's layers is F–F.", "The layer was relaxed with about 14 Å of vacuum between its images, keeping its symmetry, and wasn't tested for distortions or unstable vibrations. Its cell is converged to about 0.3% by its stress, with any steps made between relaxations in fixed cells.", "The space group and the ground state are the bulk crystal's, as are the sizes of the errors in the later notes, though their warnings about the method hold for the layer too.", "The remaining notes are on the crystal's structure and ground state.", "The gap in r²SCAN+rVV10 is typically 20 to 30% too narrow, by our tests."], "caution": "Some of these results are doubtful; see the notes after them.", "values": {"exfoliation_energy_meV_per_Å2": 9.3, "exfoliation_energy_meV_per_atom": 11, "layer_band_gap_eV": 5.72, "layer_gap_is_direct": null, "layer_least_direct_gap_eV": 5.81, "layer_least_direct_gap_at": "a point 0.2 of the way from Γ to Y", "layer_band_gap_hse06_eV": 6.66, "layer_ionisation_energy_eV": 7.07, "layer_electron_affinity_eV": 1.35, "layer_magnetic_order": "none", "layer_thickness_between_outermost_nuclei_Å": 9.32, "layer_strain_when_freed_percent": {"least": -0.1, "greatest": 1.0}, "layer_spacing_in_the_crystal_Å": 10.87, "shortest_contact_between_layers_Å": 2.65}, "structure": {"free_layer": {"layer_group_in_its_standard_setting": "p2/b11", "cell": {"a": 5.1, "b": 16.11, "gamma": 90.0}, "columns": ["element", "x", "y", "height_Å"], "atoms": [["K", 0.0102, 0.1234, -0.683], ["K", 0.9898, 0.6234, -0.683], ["K", 0.0102, 0.3766, 0.683], ["K", 0.9898, 0.8766, 0.683], ["H", 0.2069, 0.3612, -2.507], ["H", 0.7931, 0.8612, -2.507], ["H", 0.2069, 0.1388, 2.507], ["H", 0.7931, 0.6388, 2.507], ["C", 0.3579, 0.7392, -3.784], ["C", 0.6421, 0.2392, -3.784], ["C", 0.3151, 0.9955, -3.651], ["C", 0.6848, 0.4955, -3.651], ["C", 0.4088, 0.3664, -2.187], ["C", 0.5912, 0.8664, -2.187], ["C", 0.4088, 0.1336, 2.187], ["C", 0.5912, 0.6336, 2.187], ["C", 0.3151, 0.5045, 3.651], ["C", 0.6848, 0.0045, 3.651], ["C", 0.3579, 0.7608, 3.784], ["C", 0.6421, 0.2608, 3.784], ["O", 0.3112, 0.5191, -1.942], ["O", 0.6888, 0.0191, -1.942], ["O", 0.4156, 0.2124, -1.522], ["O", 0.5844, 0.7124, -1.522], ["O", 0.1629, 0.7894, -1.511], ["O", 0.8371, 0.2894, -1.511], ["O", 0.254, 0.9689, -1.134], ["O", 0.746, 0.4689, -1.134], ["O", 0.254, 0.5311, 1.134], ["O", 0.746, 0.0311, 1.134], ["O", 0.1629, 0.7106, 1.511], ["O", 0.8371, 0.2106, 1.511], ["O", 0.4156, 0.2876, 1.522], ["O", 0.5844, 0.7876, 1.522], ["O", 0.3112, 0.9809, 1.942], ["O", 0.6888, 0.4809, 1.942], ["S", 0.4235, 0.7782, -2.062], ["S", 0.5765, 0.2782, -2.062], ["S", 0.4716, 0.9623, -2.058], ["S", 0.5284, 0.4623, -2.058], ["S", 0.4716, 0.5377, 2.058], ["S", 0.5284, 0.0377, 2.058], ["S", 0.4235, 0.7218, 2.062], ["S", 0.5765, 0.2218, 2.062], ["F", 0.4835, 0.9906, -4.661], ["F", 0.5165, 0.4906, -4.661], ["F", 0.4179, 0.2324, -4.456], ["F", 0.5821, 0.7323, -4.456], ["F", 0.1986, 0.7903, -4.443], ["F", 0.8014, 0.2903, -4.443], ["F", 0.1055, 0.9492, -3.925], ["F", 0.8945, 0.4492, -3.925], ["F", 0.2438, 0.6648, -3.702], ["F", 0.7562, 0.1648, -3.702], ["F", 0.2373, 0.0744, -3.515], ["F", 0.7627, 0.5744, -3.515], ["F", 0.2373, 0.4256, 3.515], ["F", 0.7627, 0.9256, 3.515], ["F", 0.2438, 0.8352, 3.702], ["F", 0.7562, 0.3352, 3.702], ["F", 0.1055, 0.5508, 3.925], ["F", 0.8945, 0.0508, 3.925], ["F", 0.1986, 0.7097, 4.443], ["F", 0.8014, 0.2097, 4.443], ["F", 0.4179, 0.2676, 4.456], ["F", 0.5821, 0.7677, 4.456], ["F", 0.4835, 0.5094, 4.661], ["F", 0.5165, 0.0094, 4.661]], "relaxed_in": "r²SCAN+rVV10"}, "bulk_crystal": {"cell": {"a": 24.645, "b": 5.104, "c": 15.956, "beta": 118.09}, "sites": [["K", "8f", 0.0309, 0.0026, 0.3934], ["H", "8f", 0.1108, 0.2015, 0.705], ["C", "8f", 0.097, 0.405, 0.694], ["C", "8f", 0.1664, 0.2811, 0.1233], ["C", "8f", 0.1778, 0.4252, 0.3811], ["O", "8f", 0.0502, 0.2375, 0.0622], ["O", "8f", 0.0769, 0.1708, 0.2649], ["O", "8f", 0.0685, 0.3991, 0.8301], ["O", "8f", 0.0906, 0.3432, 0.5328], ["S", "8f", 0.0935, 0.4533, 0.0974], ["S", "8f", 0.0963, 0.4422, 0.2857], ["F", "8f", 0.1618, 0.1945, 0.0409], ["F", "8f", 0.1804, 0.3036, 0.4568], ["F", "8f", 0.1754, 0.0751, 0.1797], ["F", "8f", 0.2123, 0.2954, 0.3515], ["F", "8f", 0.1998, 0.3323, 0.9051], ["F", "8f", 0.2143, 0.4408, 0.1639]], "relaxed_in": "r²SCAN+rVV10", "starting_structure": "a measured one from the Crystallography Open Database"}}, "ground_state": {"method": "r²SCAN+rVV10", "program": "dft", "energy_above_hull_meV_per_atom": 313, "magnetic_order": "none"}, "notes_on_the_results": {"notes": ["The layer changes its shape when it's freed, with atoms moving by up to 0.6 Å.", "The layer's gap comes out indirect, with its valence top at S and its conduction bottom at a point 0.2 of the way from Γ to Y, but by under 0.1 eV, too little for the method to settle.", "In HSE06, by the DFT code, at the same positions and without spin–orbit coupling, the layer's gap is 6.66 eV, direct or nearly so. The crystal's gap in HSE06 is 6.58 eV.", "The remaining notes are on the crystal's structure and ground state.", "The crystal's relaxation moved far from the starting structure."]}, "run_times": {"this_property": ["r²SCAN+rVV10 single point, 12 runs (68 atoms): from 17 s to 30 s (both of those: 30 k-points) on 16 vCPUs (AMD EPYC), summing to 4.3 min.", "r²SCAN+rVV10 relaxation in a fixed cell, 7 runs (68 atoms): from 48 s to 90 s (both of those: 30 k-points, 9 steps) on 16 vCPUs (AMD EPYC), summing to 7.2 min.", "r²SCAN+rVV10 single point with band energies, 3 runs (68 atoms, 10 k-points, cell with vacuum): from 57 s (bands at 22 k-points) to 91 s (bands at 45 k-points) on 16 vCPUs (AMD EPYC), summing to 3.5 min.", "HSE06 single point with band energies (68 atoms, 4 k-points, bands at 2 k-points, cell with vacuum): 60 s on 32 vCPUs (Intel Xeon).", "HSE06 single point (68 atoms, 12 k-points): 27 s on 32 vCPUs (AMD EPYC).", "Together these used 4.8 vCPU-hours."]}}